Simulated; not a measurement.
{"formula": "CrFe6Ge", "space_group": "Pm-3", "property": "magnetic ground state among collinear orders", "method": {"name": "r²SCAN", "program": "dft", "known_error": "On metals of V to Ni other than oxides and halides in our tests, it told rightly whether a magnet has a net moment or is an antiferromagnet in 82 of 96, made strong magnets' net moments 14% too large on average, and gave moments to 13 of 22 that have no magnetic order. Its competing phases and elements may have used any of our builds. Put on one zero, their energies agreed within 0.13 meV per atom in nine of ten, but about one magnetic run in fifty ended in another state."}, "notes": ["The moments are spins alone, and a site's is that within a sphere whose radius is about 0.4 of its atom's shortest bond.", "Moments that are too large can reverse the polarisation's sign, as they do in iron.", "r²SCAN puts the magnetic metals Cr, Fe and Co too low in energy beside many of their compounds, so one that has been made can seem unstable, most of all where that element is among its competing phases.", "In our tests r²SCAN made most magnetic metals' net moments too large, a few by over half. A weak moment can be several times too large, and even a large one may not be real."], "caution": "Some of these results are doubtful; see the notes after them.", "structure": {"cell": {"a": 4.623}, "sites": [["Cr", "1a", 0, 0, 0], ["Fe", "6f", 0.2482, 0, 0.5], ["Ge", "1b", 0.5, 0.5, 0.5]], "relaxed_in": "r²SCAN", "starting_structure": "a calculated one from the Alexandria database"}, "values": {"magnetic_order": "ferrimagnetic", "kind_of_order_is_decided_in_this_method": true, "net_moment_μB_per_formula_unit": 12.78, "magnetisation_T": 1.51, "site_moments_μB": {"Cr": -2.75, "Fe": 2.72, "Ge": -0.12}, "spin_polarisation_at_fermi_level_percent": -30, "list_of_orders": [{"order": "the ground state's order (spins opposed in none of the Fe–Fe pairs at 2.29 Å, none at 2.33 Å and all of the Cr–Fe pairs at 2.58 Å)", "energy_meV_per_magnetic_atom": 0}, {"order": "spins opposed in 1/3 of the Fe–Fe pairs at 2.29 Å, 1/3 at 2.33 Å and 5/6 of the Cr–Fe pairs at 2.58 Å", "energy_meV_per_magnetic_atom": 197}, {"order": "spins opposed in none of the Fe–Fe pairs at 2.29 Å, none at 2.33 Å and 2/3 of the Cr–Fe pairs at 2.58 Å (2.1 μB on Cr)", "energy_meV_per_magnetic_atom": 200}, {"order": "spins opposed in all of the Fe–Fe pairs at 2.29 Å, none at 2.33 Å and half of the Cr–Fe pairs at 2.58 Å (0.2 μB on Cr)", "energy_meV_per_magnetic_atom": 301}]}, "ground_state": {"method": "r²SCAN", "program": "dft", "energy_above_hull_meV_per_atom": 105}, "notes_on_the_results": {"notes": ["By their coarse meshes of k-points, the list's energies can be several meV off.", "The polarisation is averaged over about 0.1 eV, and is negative since it favours the minority spin.", "Spins are parallel out to 2.33 Å, and opposed in all of the Cr–Fe pairs at 2.58 Å and in none of the Fe–Fe pairs at 2.83 Å.", "This is the lowest state found from 15 collinear starts. The list's distances and energies, per Cr or Fe atom, are from rougher runs with fewer k-points, on the structure relaxed from parallel spins. Some spins of a parallel start turned over by themselves, so there is no relaxed parallel state to compare with. The list leaves out further states, from +246 up."]}}